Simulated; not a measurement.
{"formula": "Li5Cr3(PO4)4", "space_group": "P1", "property": "relaxed structure and formation energy", "method": {"name": "r²SCAN+U (U = 1 eV on Cr)", "program": "dft", "known_error": "On oxides and halides with a U in our tests, it missed measured formation enthalpies by 0.03 eV per atom and volumes by 1% on average. Its competing phases and elements may have used any of our builds. Put on one zero, their energies agreed within 0.13 meV per atom in nine of ten, but about one magnetic run in fifty ended in another state."}, "notes": ["A learned potential took the relaxation's first steps, and DFT finished it. No distortion of lower symmetry was looked for, except any that an order of spins or orbitals brings, so the crystal may be unstable against one.", "The hull is built from a list of measured and predicted phases of these elements, in the same method. Most of those were relaxed by a learned potential and then loosely by DFT, which in a few left the potential's cell as it was.", "The energies of the metals with a U, and of O₂, F₂ and Cl₂, each have a shift that is fitted to measured formation enthalpies.", "A label such as Li1 counts that element's sites, in the structure's order.", "The formation energy is relative to bcc Li, Cr's fitted energy, black P (measured enthalpies usually start from red P or else from white P, which lies higher) and O₂'s fitted energy.", "Our list of phases has no other structure of this formula, so none was compared.", "The relaxed crystal is itself among the listed phases, one from the Materials Project.", "In our tests on oxides, the gap in r²SCAN with a U missed measured ones by 0.5 eV on average, and was about as often too wide as too narrow.", "r²SCAN+U can choose the wrong magnetic order, or give one to a crystal that really has none."], "caution": "Some of these results are doubtful; see the notes after them.", "structure": {"cell": {"a": 4.935, "b": 7.879, "c": 8.447, "alpha": 109.58, "beta": 90.65, "gamma": 104.93}, "sites": [["Li", "1a", 0, 0, 0], ["Li", "1a", 0.0415, 0.1175, 0.3927], ["Li", "1a", 0.4396, 0.8669, 0.3981], ["Li", "1a", 0.6066, 0.0656, 0.8019], ["Li", "1a", 0.6643, 0.1969, 0.2053], ["Cr", "1a", 0.2495, 0.3512, 0.83], ["Cr", "1a", 0.3338, 0.6049, 0.6047], ["Cr", "1a", 0.8352, 0.6079, 0.1163], ["P", "1a", 0.2458, 0.4066, 0.2064], ["P", "1a", 0.42, 0.7975, 0.0151], ["P", "1a", 0.7053, 0.3074, 0.5669], ["P", "1a", 0.9652, 0.8974, 0.6334], ["O", "1a", 0.0363, 0.3717, 0.5978], ["O", "1a", 0.0377, 0.0822, 0.7938], ["O", "1a", 0.0816, 0.9312, 0.4783], ["O", "1a", 0.0819, 0.7608, 0.6859], ["O", "1a", 0.0905, 0.437, 0.0592], ["O", "1a", 0.088, 0.2154, 0.2126], ["O", "1a", 0.1191, 0.8049, 0.0554], ["O", "1a", 0.2349, 0.5698, 0.3664], ["O", "1a", 0.4193, 0.6283, 0.8504], ["O", "1a", 0.5468, 0.4019, 0.1628], ["O", "1a", 0.5713, 0.7694, 0.1605], ["O", "1a", 0.5781, 0.9805, 0.9923], ["O", "1a", 0.5923, 0.4539, 0.5305], ["O", "1a", 0.5905, 0.269, 0.7242], ["O", "1a", 0.6347, 0.1283, 0.4104], ["O", "1a", 0.6351, 0.8368, 0.6105]], "relaxed_in": "r²SCAN+U (U = 1 eV on Cr)", "before_relaxation": {"source": "a calculated one from the Materials Project", "space_group": "P1", "cell": {"a": 5.012, "b": 8.018, "c": 8.588, "alpha": 110.01, "beta": 90.56, "gamma": 104.93}, "sites": [["Li", "1a", 0, 0, 0], ["Li", "1a", 0.0643, 0.1219, 0.3957], ["Li", "1a", 0.4327, 0.8606, 0.3921], ["Li", "1a", 0.5973, 0.0717, 0.8079], ["Li", "1a", 0.6636, 0.2002, 0.2103], ["Cr", "1a", 0.2423, 0.3501, 0.8246], ["Cr", "1a", 0.3337, 0.606, 0.6019], ["Cr", "1a", 0.8355, 0.6086, 0.1139], ["P", "1a", 0.2448, 0.4058, 0.2018], ["P", "1a", 0.4209, 0.7987, 0.0136], ["P", "1a", 0.7042, 0.3072, 0.5681], ["P", "1a", 0.9614, 0.8953, 0.6326], ["O", "1a", 0.0337, 0.3696, 0.5936], ["O", "1a", 0.0431, 0.0794, 0.7925], ["O", "1a", 0.0724, 0.9256, 0.4767], ["O", "1a", 0.0749, 0.7573, 0.6815], ["O", "1a", 0.0855, 0.4335, 0.0569], ["O", "1a", 0.0886, 0.2185, 0.2131], ["O", "1a", 0.1223, 0.8058, 0.0548], ["O", "1a", 0.2424, 0.5714, 0.3614], ["O", "1a", 0.417, 0.6295, 0.8484], ["O", "1a", 0.5403, 0.3983, 0.1533], ["O", "1a", 0.5725, 0.7709, 0.1566], ["O", "1a", 0.5764, 0.9811, 0.9934], ["O", "1a", 0.5884, 0.4499, 0.5293], ["O", "1a", 0.6009, 0.2781, 0.7295], ["O", "1a", 0.6251, 0.1265, 0.4142], ["O", "1a", 0.6338, 0.8391, 0.6138]]}}, "values": {"formation_energy_eV_per_atom": -2.509, "energy_above_hull_meV_per_atom": 13, "band_gap_eV": 1.98, "gap_is_direct": false, "least_direct_gap_eV": 2.54, "density_g_per_cm3": 3.19, "volume_Å3_per_atom": 10.62, "magnetic_order": "ferrimagnetic", "kind_of_order_is_decided_in_this_method": false, "net_moment_μB_per_formula_unit": 3.0, "dimensions_of_bonding": 3, "is_polar": true, "nearest_neighbours_Å": {"P–O": 1.51, "Li–O": 1.89, "Cr–O": 1.93}, "neighbours": {"Li1": "5 O (4 at 1.96 to 2.05 and 1 at 2.80 Å) and 2 Li at 2.78 and 2.80 Å [1 more O at 2.90 Å]", "Li2, Li4 and Li5": "4 O at 1.89 to 2.17 Å [LiO₄, with angles of 71 to 148°]", "Li3": "5 O at 2.00 to 2.22 Å [distorted LiO₅ trigonal bipyramid]", "Cr1": "5 O at 2.02 to 2.29 Å [distorted CrO₅ trigonal bipyramid]", "Cr2": "6 O at 1.93 to 2.05 Å [CrO₆ octahedron, angles 83 to 97°]", "Cr3": "4 O (1 at 2.00 and 3 at 2.02 Å) [CrO₄ square]", "P1, P2, P3 and P4": "4 O at 1.51 to 1.58 Å", "O1": "1 P at 1.57 Å, 2 Cr at 2.02 and 2.29 Å and 1 Li at 2.17 Å", "O2 and O16": "1 P at 1.57 to 1.58 Å, 1 Cr at 2.02 Å and 2 Li at 2.02 to 2.14 Å", "O3": "1 P at 1.51 Å and 2 Li at 1.89 and 2.02 Å", "O4": "1 P at 1.52 Å, 1 Cr at 1.94 Å (P–O–Cr 138°) and 1 Li at 2.80 Å", "O5 and O9": "1 P at 1.57 Å and 2 Cr at 2.02 to 2.07 Å", "O6, O12 and O15": "1 P at 1.53 Å and 3 Li at 1.92 to 2.06 Å", "O7, O10, O11 and O14": "1 P at 1.54 Å, 1 Li at 1.94 to 2.07 Å and 1 Cr at 2.00 to 2.06 Å", "O8": "1 P at 1.54 Å, 1 Cr at 1.98 Å (P–O–Cr 129°) and 1 Li at 2.22 Å", "O13": "1 P at 1.52 Å and 1 Cr at 1.93 Å (P–O–Cr 142°)"}, "shortest_distances_of_other_pairs_Å": {"Li–P": 2.63, "Li–Li": 2.75, "Li–Cr": 3.08, "Cr–Cr": 3.15}, "lowest_mixture_of_other_formulas": [{"formula": "Li3Cr2(PO4)3", "space_group": "R-3", "share_of_atoms": 0.691, "formation_energy_eV_per_atom": -2.554, "structure_is_from": "the Materials Project"}, {"formula": "Li3PO4", "space_group": "Pmn2_1", "share_of_atoms": 0.2, "formation_energy_eV_per_atom": -2.662, "structure_is_from": "the Materials Project"}, {"formula": "Cr2O3", "space_group": "R-3c", "share_of_atoms": 0.095, "formation_energy_eV_per_atom": -2.375, "structure_is_from": "the Materials Project"}, {"formula": "P", "share_of_atoms": 0.014}], "energy_above_that_mixture_meV_per_atom": 13}, "notes_on_the_results": {"notes": ["Through its 4 to 5 O, each Li shares edges with 0 to 2 Li, 0 to 1 Cr and 0 to 1 P, and corners with 1 to 4 Li (Li–O–Li 101 to 121°), 1 to 3 Cr and 2 to 5 P. Through its 5 O, Cr1 shares an edge with 1 Cr, and corners with 4 Li, 1 Cr (Cr–O–Cr 125°) and 5 P. Through its 6 O, Cr2 shares edges with 1 Li and 1 Cr, and corners with 3 Li and 6 P. Through its 4 O, Cr3 shares corners with 3 Li, 1 Cr (Cr–O–Cr 125°) and 4 P. Through their 4 O, P1 and P2 each share corners with 5 Li and 4 Cr. Through its 4 O, P3 shares an edge with 1 Li, and corners with 3 Li and 4 Cr. Through its 4 O, P4 shares edges with 2 Li, and corners with 3 Li and 3 Cr.", "The magnetic order is undecided, since the lowest states are too close to rank with confidence.", "Occupations of the d shells' natural orbitals, out of 1 for each spin, with U = 1 eV on Cr: Cr1, majority 0.99 × 2, 0.98, 0.96, 0.21 and minority 0.15, 0.07, 0.05 × 2, 0.04; Cr2, majority 0.98 × 3, 0.28, 0.27 and minority 0.23, 0.21, 0.09, 0.08, 0.07; Cr3, majority 0.99 × 3, 0.93, 0.23 and minority 0.17, 0.06, 0.05, 0.04, 0.03.", "The electrons with a U may settle in several states, and this is the lowest that a search found in this cell.", "The band gap runs from the top of the valence bands at the zone-boundary point k = (0.5, 0, −0.5) in the minority spin to the bottom of the conduction bands at the zone-boundary point k = (0, 0, 0.5) in the other. The least direct gap within one spin lies at the zone-boundary point k = (0, 0.5, −0.5). Here k is in the reciprocal axes of the conventional cell."]}, "run_times": {"relaxation_and_ground_state": ["The learned potential PET-OMat, first guess at the structure, which DFT may not use (28 atoms): 13 s on 4 vCPUs (AMD EPYC).", "r²SCAN+U single point, 44 runs (spin-polarised): from 11 s (28 atoms, 36 k-points, light settings) to 2.9 min (56 atoms, 80 k-points) on 16 vCPUs, summing to 28 min.", "r²SCAN+U search for the lowest filling of the orbitals, 2 runs (28 atoms, 12 k-points, spin-polarised, light settings): 49 s to 3.2 min each on 4 vCPUs (Intel Xeon).", "r²SCAN+U relaxation, 3 runs (spin-polarised): from 33 s (28 atoms, 36 k-points, 7 steps) to 89 s (56 atoms, 16 k-points, 6 steps) on 16 vCPUs (Intel Xeon), summing to 3.1 min.", "r²SCAN+U single point with band energies, 2 runs (28 atoms, 160 k-points, spin-polarised): 99 s (bands at 73 k-points) and 1.8 min (bands at 148 k-points) on 16 vCPUs (Intel Xeon).", "Together these used 9.5 vCPU-hours."]}}